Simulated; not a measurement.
{"formula": "SnNb3S6", "space_group": "P6_322", "property": "Seebeck coefficient against doping and temperature", "of": {"carriers": "holes"}, "method": {"name": "Boltzmann equation at a constant relaxation time, on HSE06's bands with spin–orbit coupling, as our own script fitted them to its levels and r²SCAN's", "program": "The DFT code and BoltzTraP2 26.3.1", "known_error": "In our tests on five undoped semimetals at 300 K, it had the wrong sign in two, and missed the measured coefficients by 8 to 79 μV/K, while it gave another, Fe₂VAl, a false gap of about 1 eV. In later tests with the DFT code on ScAs and WSi₂, whose bands overlap by over 1 eV, it had the right signs, and missed their small coefficients by up to 7 μV/K. Our only test on a doped crystal whose bands overlap by over 0.1 eV in r²SCAN was Cu₃SbSe₄, which is really a semiconductor, and there it missed measured coefficients by up to 370 μV/K. Our checks add no k-points between the lines that a note describes, so a value can occasionally be off by several times what they show, above all where many bands cross near an edge, as in a supercell."}, "notes": ["Each mass is that of one parabolic band with as many holes and the same conductivity or Seebeck coefficient. Those are of the holes alone, and count the undoped crystal's own among them.", "While one sign of carrier conducts, the coefficient depends on how the relaxation time changes with energy, and not on its length. The second set of values has scattering in proportion to the density of states, which in doped crystals missed measurements by more, nearly always falling short, and sometimes had the wrong sign. Among undoped semimetals it had the measured sign in CoSi, NbP, NbAs, TaAs and ScAs, but on r²SCAN's bands not in Fe₂VAl.", "Doping only moves the Fermi level in the static crystal's bands, which is crude at 10²¹ per cm³. Phonon drag and polarons are left out, and whether the crystal can be so doped or so heated isn't calculated."], "caution": "Some of these results are doubtful; see the notes after them.", "values": {"net_doping_per_cm3": [1e+18, 1e+19, 1e+20, 1e+21], "seebeck_coefficient_microvolt_per_K": {"300 K": [12, 12, 11, 9], "600 K": [23, 23, 22, 18], "900 K": [33, 33, 32, 26]}, "seebeck_coefficient_with_scattering_by_density_of_states_microvolt_per_K": {"300 K": [3, 3, 2, -1], "600 K": [4, 4, 3, -1], "900 K": [1, 1, 1, -4]}, "seebeck_coefficient_by_axis_microvolt_per_K": {"a": {"300 K": [11, 11, 11, 9], "600 K": [22, 22, 22, 17], "900 K": [32, 32, 32, 25]}, "c": {"300 K": [24, 24, 23, 18], "600 K": [47, 47, 46, 37], "900 K": [70, 70, 68, 58]}}, "conductivity_over_relaxation_time_1e18_per_ohm_m_s": {"300 K": [120, 120, 120, 140], "600 K": [120, 120, 120, 140], "900 K": [120, 120, 120, 130]}, "conductivity_over_relaxation_time_by_axis_1e18_per_ohm_m_s": {"a": {"300 K": [180, 180, 180, 200], "600 K": [180, 180, 180, 200], "900 K": [170, 170, 180, 190]}, "c": {"300 K": [8.1, 8.2, 8.4, 10], "600 K": [8.0, 8.0, 8.2, 10], "900 K": [7.9, 7.9, 8.1, 10]}}, "undoped_seebeck_coefficient_microvolt_per_K": {"300 K": 12, "600 K": 23, "900 K": 33}, "undoped_seebeck_coefficient_with_scattering_by_density_of_states_microvolt_per_K": {"300 K": 3, "600 K": 4, "900 K": 1}, "undoped_seebeck_coefficient_by_axis_microvolt_per_K": {"a": {"300 K": 11, "600 K": 22, "900 K": 32}, "c": {"300 K": 24, "600 K": 47, "900 K": 70}}, "undoped_conductivity_over_relaxation_time_1e18_per_ohm_m_s": {"300 K": 120, "600 K": 120, "900 K": 120}, "undoped_conductivity_over_relaxation_time_by_axis_1e18_per_ohm_m_s": {"a": {"300 K": 180, "600 K": 180, "900 K": 170}, "c": {"300 K": 8.1, "600 K": 8.0, "900 K": 7.9}}, "undoped_carriers_of_each_sign_per_cm3": {"300 K": 3e+21, "600 K": 3e+21, "900 K": 3e+21}, "fermi_level_below_the_valence_band_top_eV": {"300 K": [0.94, 0.94, 0.95, 1.02], "600 K": [0.94, 0.94, 0.95, 1.02], "900 K": [0.93, 0.93, 0.94, 1.01]}, "conductivity_mass_in_electron_masses": {"300 K": [0.97, 0.97, 0.98, 1.1], "600 K": [0.99, 0.99, 1.0, 1.1], "900 K": [1.0, 1.0, 1.0, 1.1]}, "seebeck_mass_in_electron_masses": {"300 K": [0.97, 0.97, 0.96, 0.86], "600 K": [0.97, 0.97, 0.96, 0.86], "900 K": [0.95, 0.95, 0.94, 0.86]}, "highest_power_factor_over_relaxation_time_1e10_W_per_m_K2_s": {"300 K": 1.7, "600 K": 6.4, "900 K": 13}, "doping_at_that_power_factor_per_cm3": {"300 K": 1e+17, "600 K": 1e+17, "900 K": 1e+17}, "seebeck_coefficient_at_that_power_factor_microvolt_per_K": {"300 K": 12, "600 K": 23, "900 K": 33}, "overlap_of_these_bands_eV": 1.74}, "structure": {"cell": {"a": 5.827, "c": 14.481}, "sites": [["Sn", "2c", "1/3", "2/3", 0.25], ["Nb", "2a", 0, 0, 0], ["Nb", "4f", "1/3", "2/3", 0.5012], ["S", "12i", -0.0003, 0.3325, 0.6072]], "relaxed_in": "r²SCAN", "starting_structure": "a calculated one from the Materials Project"}, "ground_state": {"method": "r²SCAN", "program": "dft", "energy_above_hull_meV_per_atom": 0, "magnetic_order": "none"}, "notes_on_the_results": {"notes": ["The bands are r²SCAN's, corrected by a fit to HSE06's own levels at 36 k-points. Near the edges the fit misses a point that is left out of it by about 2 meV, on average.", "The bands have an overlap of 1.74 eV. A narrow gap or an overlap can change much with the method, and these results with it. HSE06 was made self-consistent on a thin k-mesh, which can widen a narrow gap by about 0.05 eV.", "The sums count the calculated bands' states within 1.2 eV of the band edges, with BoltzTraP2's limit on the Fermi function's argument (fd._FD_XMAX) set to 60. For the second set, our script finds the mean squared velocity at each energy in bins of 0.005 meV, on up to eight randomly shifted k-meshes.", "BoltzTraP2 interpolated the bands from 1,053 k-points that symmetry leaves distinct, and misses further points in and around the overlap by about 1 meV. The crystal's lattice planes lie up to 14.5 Å apart, so each k-point near a band edge was put on a line of 12 across the zone, at right angles to those planes. As a check, the sums were repeated with lines of half as many, and with a Fourier series that is smoother from one line to the next, and on a coarser mesh of the interpolated bands, each time with other random shifts. That changes the given tables of Seebeck coefficients and conductivities by 1% or less, with a coefficient's size taken as at least 86 μV/K and at most 500.", "If the real crystal has a gap, even HSE06 may leave it too narrow or closed, since the structure was relaxed without one, which can move the bonds that set it.", "The undoped crystal's own electrons and holes change the coefficient by 10 μV/K or more up to 10²¹ per cm³ at 300 K, up to 10²¹ at 600 K and up to 10²¹ at 900 K, and the second set's often at heavier doping and lower temperature too. Those values hang on the overlap, and on giving electrons and holes the same relaxation time.", "The undoped values hang on the overlap, and the coefficient above all on the assumption that electrons and holes have the same relaxation time.", "The values without an axis are for grains of all orientations side by side. It can conduct under 5% as well along c as it does at best, so the coefficient there is of little use, and a few carriers of the other sign can set it.", "The highest power factor is sought among the dopings of 10¹⁷ to 10²¹ per cm³ that give the coefficient the carriers' own sign, and leave the Fermi level within 0.5 eV of the overlap. At 300, 600 and 900 K it is still rising at one of those limits. At 300, 600 and 900 K its coefficient is under 100 μV/K in size, so the carriers' own conduction of heat would leave a poor thermoelectric."]}, "run_times": {"this_property": ["r²SCAN+SOC single point with band energies, 10 runs (20 atoms, 147 k-points): from 32 s (bands at 6 k-points) to 1.8 min (bands at 72 k-points) on 16 vCPUs (AMD EPYC), summing to 11 min.", "Gaussian-process model of a hybrid's correction to the bands, 3 runs: 2 s each on 4 vCPUs (AMD EPYC), summing to 6 s.", "HSE06+SOC single point with band energies, 5 runs (20 atoms, 18 k-points, bands at 6 k-points, light settings): 3.7 to 4.1 min each on 32 vCPUs (AMD EPYC), summing to 20 min.", "r²SCAN+SOC single point with band energies, 8 runs (20 atoms, 147 k-points, bands at 80 k-points): 1.7 to 5.8 min each on 16 vCPUs (Intel Xeon), summing to 25 min.", "BoltzTraP2, band interpolation and Boltzmann transport, 4 runs (20 atoms, 36 bands): from 50 s to 1.8 min (both of those: 1,053 irreducible k-points) on 4 vCPUs (AMD EPYC), summing to 5.7 min.", "Together these used 21 vCPU-hours."]}}